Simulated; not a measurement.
{"formula": "Pd6CuSn", "space_group": "P4/mmm", "property": "Bader charges", "method": {"name": "r²SCAN, with Bader's analysis of the density", "program": "our DFT code", "known_error": "In our tests on over 100 crystals, our DFT code's and VASP's mean charges of an element differed by 0.01 e in the median, and by about 0.3 e at most, in perchlorates, where our DFT code's match a calculation with all the electrons."}, "notes": ["Sites are numbered by element in the order of the structure's list, and are given only where an element's atoms differ by 0.05 e or more.", "A Bader charge is not an oxidation state: in a salt it's usually smaller, and in an alloy it also counts how the atoms share the space.", "Our own script averages the atoms' charges, and gives any maximum of the density on a bond between two like atoms of a non-metal or metalloid to those atoms.", "Electrons between the atoms, as in an electride, count as an atom's unless the density has a maximum there.", "The values leave out spin–orbit coupling."], "structure": {"cell": {"a": 4.004, "c": 7.533}, "sites": [["Pd", "1a", 0, 0, 0], ["Pd", "1b", 0, 0, 0.5], ["Pd", "4i", 0, 0.5, 0.2418], ["Cu", "1c", 0.5, 0.5, 0], ["Sn", "1d", 0.5, 0.5, 0.5]], "relaxed_in": "r²SCAN", "starting_structure": "a calculated one from the Alexandria database"}, "values": {"mean_charges_e": {"Pd": -0.2, "Cu": 0.29, "Sn": 0.91}, "charges_of_unlike_sites_e": {"Pd1": -0.12, "Pd2": -0.26, "Pd3": -0.21}, "mean_basin_volumes_Å3": {"Pd": 15.7, "Cu": 11.6, "Sn": 15.1}}, "ground_state": {"method": "r²SCAN", "program": "our DFT code", "energy_above_hull_meV_per_atom": 42, "magnetic_order": "none"}, "run_times": {"this_property": ["Our DFT code, r²SCAN single point with Bader charges (8 atoms, 720 k-points): 16 s on 4 vCPUs (AMD EPYC)."]}}